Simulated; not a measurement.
{"formula": "NaLaCoWO6", "space_group": "P2_1", "property": "piezoelectric response", "method": {"name": "r²SCAN+U (U = 2.3 eV on Co and 3 eV on W), from the Berry phases and stresses of strained cells, the Born charges and the vibrations at Γ, at 0 K, with those charges from Berry phases, and with the electronic permittivity in HSE06, in its magnetic order", "program": "dft", "known_error": "In our tests of r²SCAN on three crystals like wurtzite, d₃₃ was 2 to 20% from the measured one, and a soft crystal's coefficients, or those whose electrons' and atoms' parts largely cancel, can be much further off; none of those tests was on a magnet."}, "notes": ["Perturbation theory here doesn't take r²SCAN with spin, so the electronic permittivity, on which k² and g rest in part, is HSE06's. In our tests HSE06's electronic permittivity was 5% below the measured one in MnO, and 7 to 25% below PBEsol+U's in four oxides.", "The coefficients are the independent ones of one domain, in Voigt's notation, with x along a and y in the plane of a and b. e is for a held strain, and d for a free crystal. Both change sign in the inverted crystal.", "The values leave out spin–orbit coupling.", "The remaining notes are on the crystal's structure and ground state.", "In our tests on oxides, the gap in r²SCAN with a U missed measured ones by 0.5 eV on average, and was about as often too wide as too narrow.", "r²SCAN+U can choose the wrong magnetic order, or give one to a crystal that really has none.", "With a U, an order of the d orbitals can distort a crystal far more than it really does."], "values": {"largest_longitudinal_e_C_per_m2": 0.74, "largest_longitudinal_d_pC_per_N": 3.8, "largest_shear_d_pC_per_N": 5.5, "size_of_hydrostatic_d_pC_per_N": 3.7, "largest_longitudinal_g_mV_m_per_N": 21.1, "largest_thickness_coupling_k2_percent": 1.3, "largest_shear_thickness_coupling_k2_percent": 1.3, "largest_clamped_film_e31f_C_per_m2": 0.38, "largest_harvesting_figure_GPa": 0.68, "e_C_per_m2": {"e14": -0.1, "e16": -0.08, "e21": -0.14, "e22": -0.68, "e23": -0.66, "e25": 0.11, "e34": -0.35, "e36": -0.02}, "d_pC_per_N": {"d14": -1.5, "d16": -1.2, "d21": 1.8, "d22": -2.6, "d23": -2.9, "d25": 1.8, "d34": -5.3, "d36": -0.4}, "elastic_constants_GPa": {"C11": 228, "C12": 95.5, "C13": 108, "C22": 218, "C23": 98.6, "C33": 208, "C44": 65.4, "C55": 63.0, "C66": 62.6, "C15": 4.2, "C25": -1.2, "C35": 5.1, "C46": -0.9}}, "structure": {"cell": {"a": 5.524, "b": 5.552, "c": 7.9, "beta": 90.35}, "sites": [["Na", "2a", 0.2409, 0, 0.4995], ["La", "2a", 0.2542, 0.9418, 0.9987], ["Co", "2a", 0.2514, 0.4725, 0.2544], ["W", "2a", 0.248, 0.4732, 0.7297], ["O", "2a", 0.0215, 0.7696, 0.2785], ["O", "2a", 0.0544, 0.751, 0.7161], ["O", "2a", 0.1752, 0.4874, 0.992], ["O", "2a", 0.3303, 0.4512, 0.5088], ["O", "2a", 0.4612, 0.2099, 0.7995], ["O", "2a", 0.4833, 0.1851, 0.202]], "relaxed_in": "r²SCAN+U (U = 2.3 eV on Co and 3 eV on W)", "starting_structure": "a calculated one from the Open Quantum Materials Database"}, "ground_state": {"method": "r²SCAN+U", "program": "dft", "energy_above_hull_meV_per_atom": 0, "magnetic_order": "antiferromagnetic"}, "notes_on_the_results": {"notes": ["The longitudinal e is largest in size along (x, y, z) = (0.00, 0.82, 0.57), at −0.74 C/m². Of that, +0.01 comes from the electrons with the atoms held, and −0.75 from the atoms' shifts.", "A plate's most nearly longitudinal thickness vibration has a coupling k² of up to 1.3%, with the plate's normal along (x, y, z) = (0.00, 0.75, 0.66). Along it, the static permittivity with the cell held is 21.3, and the stiffness against stretching is 222 GPa. A shear thickness vibration's k² is up to 1.3%, with the normal along (x, y, z) = (0.20, 0.00, 0.98). Its motion is along (x, y, z) = (0.00, 1.00, 0.00), with an e of 0.36 C/m² in size and a stiffness at zero field of 65.0 GPa. The static permittivity along that normal is 16.7.", "In a film that its substrate holds in the plane, the transverse coefficient e₃₁,f, which is the charge on its faces for a stretch in the plane, is up to 0.38 C/m² in size, with the film's normal along (x, y, z) = (0.38, 0.92, 0.00). With that normal, e₃₁,f is −0.38 C/m² for a stretch along (x, y, z) = (−0.21, 0.09, 0.97), against +0.09 for one across that. Of the −0.38, 0.00 comes from the electrons with the atoms held, and −0.38 from the atoms' shifts. The harvesting figure e₃₁,f²/ε is up to 0.68 GPa, with the normal along (x, y, z) = (0.53, 0.85, 0.00), where e₃₁,f is 0.37 C/m² in size and the film's relative permittivity is 23.4.", "In size, the largest longitudinal d is 3.8 pC/N, along (x, y, z) = (0.00, 0.70, 0.72). The largest voltage coefficient g of a plate with electrodes on its faces, which is d over the free crystal's permittivity, both along its normal, is 21.1 mV m/N, along (x, y, z) = (0.00, 0.61, 0.79). The largest shear coefficient of any cut is 5.5 pC/N in size, with the field along (x, y, z) = (0.21, 0.00, 0.98), and the shear in a plane that contains the field. The hydrostatic coefficient, which is the polarisation that an equal pressure on all sides gives, is 3.7 pC/N in size. For a field along the polar axis, in whichever sense gives the larger result, the least of the three principal strain coefficients is −2.0 pC/N.", "A comparison in PBEsol, with a U of 3.32 eV on Co and 6.2 eV on W, on the crystal relaxed again, gave no result. One of its runs stopped before its end. That relaxation, and any run in PBEsol with phonons or Berry phases, count in this record's times, but not in its values.", "The remaining notes are on the crystal's structure and ground state.", "The crystal's relaxation began in space group P2_1/m with 20 atoms in the primitive cell, and didn't keep that symmetry."]}, "run_times": {"this_property": ["r²SCAN+U finite-difference Γ-point phonons with their ground state (40 atoms, 32 k-points, spin-polarised): 79 min on 16 vCPUs (AMD EPYC).", "r²SCAN+U single point with Berry-phase polarisation, 70 runs (40 atoms, spin-polarised): from 53 s (45 k-points) to 2.9 min (54 k-points) on 16 vCPUs, summing to 1.9 h.", "HSE06 single point (40 atoms, 12 k-points, spin-polarised): 22 min on 16 vCPUs (AMD EPYC).", "HSE06 DFPT permittivity and Born charges with their ground state (40 atoms, 12 k-points, further k-points of its own for the field's response, spin-polarised): 10 min on 32 vCPUs (AMD EPYC).", "PBEsol+U single point, 2 runs (40 atoms, 16 k-points, spin-polarised): 28 to 76 s each on 4 vCPUs (AMD EPYC).", "PBEsol+U single point (40 atoms, 80 k-points, spin-polarised): 39 s on 16 vCPUs (AMD EPYC).", "PBEsol+U search for the lowest filling of the orbitals (40 atoms, 9 k-points, spin-polarised, light settings): 8.0 min on 4 vCPUs (AMD EPYC).", "PBEsol+U relaxation (40 atoms, 16 k-points, spin-polarised, 7 steps): 41 s on 16 vCPUs (AMD EPYC).", "PBEsol+U single point with band energies, 2 runs (40 atoms, 80 k-points, spin-polarised): 70 s (bands at 21 k-points) and 1.7 min (bands at 72 k-points) on 16 vCPUs (AMD EPYC).", "PBEsol+U DFPT Γ-point phonons, permittivity and Born charges with their ground state, unfinished (40 atoms, 32 k-points, spin-polarised): 99 min on 16 vCPUs (AMD EPYC).", "Together these used 92 vCPU-hours."]}}